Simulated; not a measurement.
{"formula": "LaHfTaN3", "space_group": "P2_1/m", "property": "Bader charges", "method": {"name": "r²SCAN, with Bader's analysis of the density", "program": "our DFT code", "known_error": "In our tests on over 100 crystals, our DFT code's and VASP's mean charges of an element differed by 0.01 e in the median, and by about 0.3 e at most, in perchlorates, where our DFT code's match a calculation with all the electrons."}, "notes": ["A Bader charge is not an oxidation state: in a salt it's usually smaller, and in an alloy it also counts how the atoms share the space.", "Our own script averages the atoms' charges, and gives any maximum of the density on a bond between two like atoms of a non-metal or metalloid to those atoms.", "Electrons between the atoms, as in an electride, count as an atom's unless the density has a maximum there.", "The values leave out spin–orbit coupling."], "values": {"mean_charges_e": {"La": 1.63, "Hf": 2.12, "Ta": 1.71, "N": -1.82}, "mean_basin_volumes_Å3": {"La": 17.7, "Hf": 11.7, "Ta": 13.0, "N": 12.3}}, "structure": {"cell": {"a": 5.768, "b": 3.3, "c": 8.555, "beta": 103.67}, "sites": [["La", "2e", 0.145, 0.25, 0.1907], ["Hf", "2e", 0.732, 0.25, 0.451], ["Ta", "2e", 0.3784, 0.25, 0.8601], ["N", "2e", 0.0675, 0.25, 0.6518], ["N", "2e", 0.5317, 0.25, 0.6478], ["N", "2e", 0.7332, 0.25, 0.0143]], "relaxed_in": "r²SCAN", "starting_structure": "a calculated one from the Alexandria database"}, "ground_state": {"method": "r²SCAN", "program": "our DFT code", "energy_above_hull_meV_per_atom": 63, "magnetic_order": "none"}, "run_times": {"this_property": ["Our DFT code, r²SCAN single point with Bader charges (12 atoms, 560 k-points): 20 s on 16 vCPUs (AMD EPYC)."]}}